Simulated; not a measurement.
{"formula": "LiGe2O2(AsO4)", "space_group": "C2/c", "property": "relaxed structure and formation energy", "method": {"name": "r²SCAN", "program": "dft", "known_error": "On oxides and halides in our tests, it missed measured formation enthalpies by 0.07 eV per atom and volumes by 1% on average. Its competing phases and elements may have used any of our builds. Put on one zero, their energies agreed within 0.13 meV per atom in nine of ten, but about one magnetic run in fifty ended in another state."}, "notes": ["A learned potential took the relaxation's first steps, and DFT finished it. No distortion of lower symmetry was looked for, except any that an order of spins or orbitals brings, so the crystal may be unstable against one.", "The hull is built from a list of measured and predicted phases of these elements, in the same method. Most of those were relaxed by a learned potential and then loosely by DFT, which in a few left the potential's cell as it was.", "A label such as O1 counts that element's sites, in the structure's order.", "Our list of phases has no other structure of this formula, so none was compared.", "The gap in r²SCAN is typically 20 to 30% too narrow, by our tests."], "values": {"formation_energy_eV_per_atom": -1.739, "energy_above_hull_meV_per_atom": 49, "cohesive_energy_eV_per_atom": 4.66, "band_gap_eV": 3.74, "gap_is_direct": false, "least_direct_gap_eV": 3.75, "density_g_per_cm3": 4.61, "volume_Å3_per_atom": 11.65, "magnetic_order": "none", "dimensions_of_bonding": 3, "is_polar": false, "nearest_neighbours_Å": {"Ge–O": 1.73, "As–O": 1.82, "Li–O": 2.02}, "neighbours": {"Li": "6 O (2 at 2.02, 2 at 2.14 and 2 at 2.28 Å) [LiO₆ octahedron, uneven bonds, angles 70 to 112°]", "Ge": "4 O (1 at 1.73, 2 at 1.76 and 1 at 1.78 Å) [GeO₄ tetrahedron, angles 103 to 116°]", "As": "4 O (2 at 1.82 and 2 at 2.08 Å, the nearest two 91° apart)", "O1": "1 Ge at 1.78 Å, 1 As at 1.82 Å (Ge–O–As 123°) and 2 Li at 2.14 and 2.28 Å", "O2": "1 Ge at 1.73 Å, 1 Li at 2.02 Å and 1 As at 2.08 Å", "O3": "2 Ge at 1.76 Å (134° apart)"}, "shortest_distances_of_other_pairs_Å": {"Ge–Ge": 3.24, "Li–Li": 3.28, "Li–Ge": 3.37}, "lowest_mixture_of_other_formulas": [{"formula": "GeO2", "space_group": "P4_2/mnm", "share_of_atoms": 0.6, "formation_energy_eV_per_atom": -1.818, "structure_is_from": "the Materials Project"}, {"formula": "LiAsO2", "space_group": "P2_1", "share_of_atoms": 0.4, "formation_energy_eV_per_atom": -1.744, "structure_is_from": "our own calculations"}], "energy_above_that_mixture_meV_per_atom": 49}, "structure": {"cell": {"a": 10.077, "b": 8.828, "c": 5.453, "beta": 106.18}, "sites": [["Li", "4e", 0, 0.1033, 0.25], ["Ge", "8f", 0.2135, 0.4006, 0.2289], ["As", "4e", 0, 0.7468, 0.25], ["O", "8f", 0.1032, 0.1085, 0.651], ["O", "8f", 0.1311, 0.2316, 0.1177], ["O", "8f", 0.161, 0.4565, 0.4969]], "relaxed_in": "r²SCAN", "before_relaxation": {"source": "a calculated one from the Alexandria database", "space_group": "C2/c", "cell": {"a": 10.228, "b": 9.003, "c": 5.512, "beta": 106.22}, "sites": [["Li", "4e", 0, 0.1033, 0.25], ["Ge", "8f", 0.2141, 0.4009, 0.2287], ["As", "4e", 0, 0.7456, 0.25], ["O", "8f", 0.103, 0.1082, 0.6502], ["O", "8f", 0.1307, 0.2342, 0.1179], ["O", "8f", 0.1606, 0.4572, 0.4959]]}}, "notes_on_the_results": {"notes": ["Through its 6 O, Li shares edges with 2 Li and 3 As, and corners with 6 Ge. Through its 4 O, Ge shares corners with 3 Li, 2 Ge (Ge–O–Ge 134°) and 2 As. Through its 4 O, As shares edges with 3 Li, and corners with 4 Ge.", "The formation energy is relative to bcc Li, diamond Ge, black As (not its usual form) and O₂ molecules.", "No moments survive from a start with parallel spins.", "The band gap is indirect, from a point near k = (0.65, 0, 0.15) to a point near k = (0.63, 0, −0.02). At their nearest, the two edges' k-points lie 0.20 Å⁻¹ apart. The least direct gap lies at the zone-boundary point k = (1, 0, 0). Here k is in the reciprocal axes of the conventional cell."]}, "run_times": {"relaxation_and_ground_state": ["The learned potential PET-MAD, first guess at the structure, which DFT may not use (20 atoms): 14 s on 4 vCPUs (AMD EPYC).", "r²SCAN single point (20 atoms, 45 k-points, spin-polarised): 34 s on 4 vCPUs (Intel Xeon).", "r²SCAN single point (20 atoms, 168 k-points): 8 s on 16 vCPUs (Intel Xeon).", "r²SCAN relaxation (20 atoms, 45 k-points, 7 steps): 8 s on 16 vCPUs (Intel Xeon).", "r²SCAN single point with band energies, 2 runs (20 atoms, 45 k-points): 7 s (bands at 34 k-points) and 12 s (bands at 88 k-points) on 16 vCPUs (Intel Xeon).", "r²SCAN single point with band energies (20 atoms, 45 k-points, bands at 27 k-points): 20 s on 4 vCPUs (Intel Xeon).", "Together these used 14 vCPU-minutes."]}}